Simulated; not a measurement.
{"formula": "Cu2Al2Te3S", "space_group": "C2", "property": "effective masses", "method": {"name": "r²SCAN+rVV10 without spin–orbit coupling or phonons, as the bare bands' conductivity masses, averaged over each edge's carriers at 300 K", "program": "The DFT code and BoltzTraP2 26.3.1", "known_error": "In our tests against HSE06 with spin–orbit coupling, r²SCAN's mean masses were 8% off for the electrons of 12 semiconductors and 13% off for the holes of nine, which were mostly too light."}, "notes": ["A carrier's mass is the harmonic mean over directions.", "The distance to the next band is the least at one k-point, among the states within 0.1 eV of the edge.", "Spin–orbit coupling on its heavy atoms can change the masses markedly.", "The remaining notes are on the crystal's structure and ground state.", "r²SCAN+rVV10 puts Cu's and Ag's filled d levels too high, so such a compound's gap is typically 0.6 to 1.1 eV too narrow, and can close."], "values": {"electron_mass_mₑ": 0.26, "electron_masses_by_direction_mₑ": {"at 16° from c": 0.24, "along b": 0.25, "at 16° from the normal to the bc plane": 0.31}, "electron_density_of_states_mass_mₑ": 0.25, "effective_density_of_conduction_states_at_300_K_per_cm3": 3.1e+18, "conduction_bottom_at": "Γ", "distance_to_the_next_conduction_band_eV": 0.65, "hole_mass_mₑ": 0.49, "hole_masses_by_direction_mₑ": {"at 20° from the normal to the ab plane": 0.24, "along b": 0.66, "at 20° from a": 2.5}, "hole_density_of_states_mass_mₑ": 0.68, "effective_density_of_valence_states_at_300_K_per_cm3": 1.4e+19, "valence_top_at": "Γ", "distance_to_the_next_valence_band_eV": 0.12}, "structure": {"cell": {"a": 12.879, "b": 5.823, "c": 5.836, "beta": 116.21}, "sites": [["Cu", "4c", 0.1137, 0, 0.8369], ["Al", "4c", 0.1178, 0.4522, 0.387], ["Te", "2a", 0, 0.7277, 0], ["Te", "4c", 0.2496, 0.7212, 0.7611], ["S", "2b", 0, 0.229, 0.5]], "relaxed_in": "r²SCAN+rVV10", "starting_structure": "a calculated one from the Open Quantum Materials Database"}, "ground_state": {"method": "r²SCAN+rVV10", "program": "dft", "energy_above_hull_meV_per_atom": 33, "magnetic_order": "none"}, "run_times": {"this_property": ["r²SCAN+rVV10 single point with band energies, 2 runs (8 atoms, 48 k-points): 10 s (bands at 14 k-points) and 23 s (bands at 72 k-points) on 4 vCPUs (AMD EPYC).", "r²SCAN+rVV10 single point with band energies, 4 runs (8 atoms, 48 k-points): from 10 s (bands at 320 k-points) to 19 s (bands at 290 k-points) on 16 vCPUs (AMD EPYC), summing to 59 s.", "BoltzTraP2, band interpolation and Boltzmann transport (8 atoms, 5 bands, 608 irreducible k-points): 31 s on 4 vCPUs (AMD EPYC).", "Together these used 20 vCPU-minutes."]}}